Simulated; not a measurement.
{"formula": "ScAg4In", "space_group": "P6/mmm", "property": "optical response and colour of a metal", "method": {"name": "r²SCAN", "program": "dft", "known_error": "In our tests on 21 metals, its reflectance near 633 nm missed the measured one by 4 percentage points in the median, but by 19 to 28 in copper, TiN and AuAl₂, and in an earlier test by 38 in VN."}, "notes": ["The spectrum is that of independent particles, without local fields or spin–orbit coupling. The free electrons' damping isn't calculated, but taken as 0.1 eV. The transitions between bands are smeared by 0.1 eV, and their lifetimes, which would smooth peaks and dips, are left out.", "A reflectance is a flat surface's at normal incidence, and the colour is that of its mirror reflection in daylight. They and ε are means over polarisations. The film is free-standing and has that mean ε, and the sunlight is AM1.5G. The sphere is far smaller than the wavelength, and a value for a range is a mean over photon energy. The dip is the lowest clear local minimum from 390 to 750 nm, and its place is only rough.", "r²SCAN puts the filled d bands of Ag too high, so any transitions from them begin too low, in a true metal by some tenths of an eV.", "The lowest plasmon is taken as the first energy at which ε₁ rises through zero with an ε₂ under 2, or under 5 if that zero is sharp. The strongest peak of energy loss can lie far higher. Over 8 eV ε₁ often grazes zero, so the plasmon can be many eV wide, and another zero could have counted. Its energy hasn't been tested against measurement."], "structure": {"cell": {"a": 4.716, "c": 5.989}, "sites": [["Sc", "1a", 0, 0, 0], ["Ag", "4h", "1/3", "2/3", 0.2462], ["In", "1b", 0, 0, 0.5]], "relaxed_in": "r²SCAN", "starting_structure": "a calculated one from the Alexandria database"}, "values": {"unscreened_plasma_energy_of_free_electrons_eV": 5.14, "least_unscreened_plasma_energy_over_polarisations_eV": 4.21, "polarisation_of_plasmon_and_onset": "across c", "lowest_plasmon_eV": 9.55, "interband_onset_eV": null, "reflectance_percent": {"450 nm": 48, "550 nm": 40, "633 nm": 63, "650 nm": 66}, "permittivity_at_633_nm": {"ε1": -6.7, "ε2": 7.9}, "dip_in_reflectance": {"wavelength_nm": 530, "reflectance_percent": 38}, "interband_ε2": {"0.5 eV": 96, "0.75 eV": 46, "1 eV": 31, "1.25 eV": 19, "1.5 eV": 13, "2 eV": 7.6, "3 eV": 12, "5 eV": 4.9}, "plasmonic_quality_−ε1/ε2_at_633_nm": 0.84, "colour_CIELAB": {"L*": 74, "a*": 17, "b*": -1, "C*": 17}, "sunlight_absorbed_by_an_opaque_piece_percent": 33, "daylight_through_a_10_nm_film_percent": 45, "width_of_hyperbolic_range_eV": 0.0, "absorption_of_a_small_sphere_in_water_um2_per_um3": {"400 to 700 nm": 24, "700 to 1350 nm": 4.3}, "mean_interband_ε2_from_800_to_2500_nm": 36}, "ground_state": {"method": "r²SCAN", "program": "dft", "energy_above_hull_meV_per_atom": 94, "magnetic_order": "none"}, "notes_on_the_results": {"notes": ["The free electrons' plasma energy is 5.14 eV (5.5 across c and 4.2 along c). The plasmon is given for light polarised across c, where the crystal conducts best. That polarisation's ε₁ first rises through zero at 2.27 eV, but with an ε₂ of 6.1 that is too damped to count as a plasmon. The lowest zero that is sharp, or has little loss, is the plasmon at 9.55 eV.", "Up to 8 eV, the mean ε₂ of the transitions between bands has a local peak of 13 at 2.8 eV. For light polarised across c, the ε₂ of the transitions between bands is already over 1 at 0.3 eV, the lowest energy that is looked at, so no onset is given. A clear window, in which it stays under 1 just above the plasmon, is looked for only where the plasmon lies under 5 eV.", "At 633 nm, depending on the polarisation, it reflects 65% across c and 60% along c, a contrast of 5 points.", "Between 0.5 and 5 eV, a small sphere of it in water absorbs with its most prominent peak at 2.14 eV, where its cross-section for each volume is 33 μm² per μm³ and ε is −2.8 + 5.7i for the polarisation that absorbs most. By 5 eV that cross-section has risen further, to 111. The sphere's plasmon needs ε₁ near −3.5 and a small ε₂.", "From 2.27 eV to 2.84 eV, ε₁ is negative for one polarisation and positive for another, and that is the widest of several such stretches. But to count as hyperbolic it has to be larger in size than ε₂ in both, and no such range is 0.05 eV wide. Within that stretch it comes nearest at 2.63 eV, where ε is 3.0 + 12i across c and −3.1 + 13i along c.", "The remaining notes are on the crystal's structure and ground state.", "Another structure of this formula, one built by analogy with a form of ScCu₄In, in space group F-43m, lies 6 meV per atom below the crystal."]}, "run_times": {"this_property": ["r²SCAN single point with independent-particle optics (6 atoms, 648 k-points, 90 bands, k·p interpolation between the k-points): 78 s on 4 vCPUs (Intel Xeon)."]}}